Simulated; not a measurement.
{"formula": "RbFe2PdCl8", "space_group": "C2/m", "property": "magnetic ground state among collinear orders", "method": {"name": "r²SCAN+U+rVV10 (U = 2.5 eV on Fe)", "program": "dft", "known_error": "On oxides and halides with a U in our tests, it told rightly whether a magnet has a net moment or is an antiferromagnet in 158 of 184, missed measured ordered moments by 0.3 μB on average, and gave an order to 10 of 11 that really have none. Its competing phases and elements may have used any of our builds. Put on one zero, their energies agreed within 0.13 meV per atom in nine of ten, but about one magnetic run in fifty ended in another state."}, "notes": ["The moments are spins alone, and a site's is that within a sphere whose radius is about 0.4 of its atom's shortest bond.", "A label such as Cl1 counts that element's sites, in the structure's order."], "caution": "Some of these results are doubtful; see the notes after them.", "values": {"magnetic_order": "antiferromagnetic", "kind_of_order_is_decided_in_this_method": true, "net_moment_μB_per_formula_unit": 0.0, "site_moments_μB": {"Fe": [3.83, -3.83], "Pd": [0.47, -0.47], "Cl1": [0.14, -0.14], "Cl2": [0.14, -0.14], "Cl3": [0.08, -0.08]}, "list_of_orders": [{"order": "the ground state's order (spins opposed in none of the Fe–Fe pairs at 4.63 Å, none at 4.82 Å and all at 6.22 Å)", "energy_meV_per_magnetic_atom": -4.4}, {"order": "spins opposed in none of the Fe–Fe pairs at 4.63 Å, all at 4.82 Å and none at 6.22 Å", "energy_meV_per_magnetic_atom": -4.3}, {"order": "spins opposed in none of the Fe–Fe pairs at 4.63 Å, all at 4.82 Å and all at 6.22 Å", "energy_meV_per_magnetic_atom": -3.4}, {"order": "parallel spins on Fe with Pd opposed", "energy_meV_per_magnetic_atom": 0}, {"order": "spins opposed in all of the Fe–Fe pairs at 4.63 Å, half at 4.82 Å and half at 6.22 Å", "energy_meV_per_magnetic_atom": 50}]}, "structure": {"cell": {"a": 12.635, "b": 6.676, "c": 8.298, "beta": 111.76}, "sites": [["Rb", "2a", 0, 0, 0], ["Fe", "4i", 0.1933, 0, 0.6621], ["Pd", "2d", 0, 0.5, 0.5], ["Cl", "4i", 0.1883, 0, 0.3957], ["Cl", "4i", 0.368, 0, 0.8532], ["Cl", "8j", 0.0967, 0.2551, 0.7197]], "relaxed_in": "r²SCAN+U+rVV10 (U = 2.5 eV on Fe)", "starting_structure": "a calculated one from the Alexandria database"}, "ground_state": {"method": "r²SCAN+U+rVV10", "program": "dft", "energy_above_hull_meV_per_atom": 101}, "notes_on_the_results": {"notes": ["By their coarse meshes of k-points, the list's energies can be several meV off.", "Spins are parallel out to 4.82 Å, and opposed in all of the Fe–Fe pairs at 6.22 Å and in none at 6.68 Å. The spins form (001) layers 2.5 to 5.2 Å apart, two up and two down.", "This is the lowest state found from 28 collinear starts. The list's distances and energies, per Fe, are from rougher runs with fewer k-points, on the structure relaxed from parallel spins. With the two compared states relaxed and with the full k-points, this state lies 4.5 meV per Fe below the state whose large Fe spins are parallel. The list leaves out further states, from +54 up.", "The crystal has moments on Pd, which has no U, and in our tests on such compounds the gap in r²SCAN+U+rVV10 was typically a third of HSE06's."]}}